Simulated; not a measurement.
{"formula": "NdOs4As12", "space_group": "Im-3", "property": "orbital make-up of the electronic states", "method": {"name": "r²SCAN, with Löwdin's projections of the states", "program": "our DFT code", "known_error": "In our tests on 61 crystals, our DFT code and VASP agreed within 0.05 eV on a centre and 1 point on a share nine times in ten, but another choice of orbitals often changes a share by 10 to 60% of itself, and typically moves a centre by 0.1 eV, or by 0.3 for an early metal's d and 0.7 for a metal's p."}, "notes": ["Our DFT code projects the states on free atoms' orbitals, made orthogonal by Löwdin's method, and our own script averages over energy, so counts and shares are approximate.", "A shell's centre is the mean energy of the middle 80% of its filled states, over all its element's atoms, and its marks are the means around their 10% and 90% points. Its count includes its share of the bonds, so a formally empty shell has one too.", "Energies are from the Fermi level, and states are counted down to −12 eV, or −17 for Nd 5d, As 4s and As 4p. A shell may have gaps between its marks, so its centre is a mean and needn't be a level. Weight in a distant band can pull a mark far out, and the centre too.", "Densities of states are of both spins, and are converged to about 5%, except beside narrow peaks and in dips. Those at the Fermi level are averaged over about 0.1 eV, so beside a steep edge they take in its tail.", "The rest of the states lies in shells that aren't named, such as most elements' outer s, or in no orbital, as between the atoms. Most metals' empty p shells aren't projected on, so their neighbours' counts and shares take in part of that weight.", "The d shell of Nd is wide enough to take in part of the neighbours' states, so its weight in the filled states and at the Fermi level can be too high.", "These states are calculated without spin–orbit coupling, which would split Os 5d.", "The remaining notes are on the crystal's structure and ground state.", "Nd is calculated as trivalent, with its 4f electrons held in the core, so their moment and levels are left out. Its PAW file is pslibrary's, regenerated with an added f projector that was set by agreement with VASP.", "The ground state's values with spin–orbit coupling are our DFT code's without it, plus the changes that VASP finds in r²SCAN, since our DFT code can't add it with our PAW files that hold 4f electrons in the core."], "values": {"filled_shells": {"Nd 5d": {"electrons_per_atom": 2.1, "centre_eV": -3.25, "lower_mark_eV": null, "upper_mark_eV": -0.5}, "Os 5d": {"electrons_per_atom": 7.1, "centre_eV": -2.15, "lower_mark_eV": -5.4, "upper_mark_eV": -0.3}, "As 4s": {"electrons_per_atom": 1.6, "centre_eV": -10.76, "lower_mark_eV": -13.2, "upper_mark_eV": -5.7}, "As 4p": {"electrons_per_atom": 3.3, "centre_eV": -3.28, "lower_mark_eV": -7.4, "upper_mark_eV": -0.6}}, "states_at_the_fermi_level_per_eV_per_atom": 0.51, "mean_states_per_eV_per_atom_in_ranges_from_the_fermi_level": {"−1.5 to 0 eV": 0.92, "−0.3 to 0 eV": 1.08, "0 to 0.3 eV": 0.16, "0 to 1.5 eV": 0.096}, "shares_at_the_fermi_level_percent": {"As 4p": 51, "Os 5d": 41, "Nd 5d": 2, "As 4s": 2, "the rest": 4}, "states_at_the_fermi_level_per_eV_per_atom_of_its_element": {"Nd 5d": 0.15, "Os 5d": 0.89, "As 4s": 0.012, "As 4p": 0.37}}, "structure": {"cell": {"a": 8.567}, "sites": [["Nd", "2a", 0, 0, 0], ["Os", "8c", 0.25, 0.25, 0.25], ["As", "24g", 0, 0.1488, 0.3483]], "relaxed_in": "r²SCAN", "starting_structure": "a calculated one from the Materials Project"}, "ground_state": {"method": "r²SCAN", "program": "our DFT code", "energy_above_hull_meV_per_atom": 4, "magnetic_order_without_4f_moments": "none"}, "notes_on_the_results": {"notes": ["Part of Nd 5d lies far down, among the s bands, which pull its lower mark down to −10.4 eV, so that isn't given as a value.", "Within 1.5 eV of the Fermi level the density of states, per eV and atom and averaged over about 0.1 eV, is highest (1.13) at −0.25 eV. It stays above half of that from −2.83 to −0.03 eV, which reaches beyond those 1.5 eV. Unaveraged, it is under 0.002, as in a gap or a very light band, from about +0.90 to +1.25 eV."]}, "run_times": {"this_property": ["Our DFT code, r²SCAN single point with density of states (17 atoms, 6×6×6 k-mesh, 11×11×11 k-mesh for the density of states): 25 s on 16 vCPUs (AMD EPYC)."]}}